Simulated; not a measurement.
{"formula": "RbCaInCl4", "space_group": "I4mm", "property": "spin–orbit splittings at the band edges", "method": {"name": "r²SCAN with spin–orbit coupling", "program": "dft", "known_error": "In our tests on 11 semiconductors with no atom heavier than tellurium, r²SCAN's split-off energies were typically 5% under the measured ones (in Carrier and Wei, arXiv:cond-mat/0403409), while its gaps are usually too narrow, and its spin splittings have had only one test against measurement (Sakano et al., arXiv:1205.3005)."}, "notes": ["The bands, and so the gap, were made self-consistent with spin–orbit coupling, with no atom moved.", "Coordinates of k are in the reciprocal axes of the conventional cell.", "The remaining notes are on the crystal's structure and ground state.", "The gap of a halide in r²SCAN+rVV10 is typically 25 to 35% too narrow, by our tests."], "values": {"r²SCAN_gap_without_the_coupling_eV": 3.91, "r²SCAN_gap_with_the_coupling_eV": 3.87, "valence_top_at": "near k = (0.54, 0, 0.04)", "conduction_bottom_at": "near k = (0.5, 0, 0)", "valence_spin_splitting_meV": 11, "conduction_spin_splitting_meV": 10, "conduction_spin_splitting_coefficient_α_eV_Å": 0.12}, "structure": {"cell": {"a": 5.272, "c": 16.075}, "sites": [["Rb", "2a", 0, 0, 0], ["Ca", "2a", 0, 0, 0.3604], ["In", "2a", 0, 0, 0.71], ["Cl", "2a", 0, 0, 0.1946], ["Cl", "2a", 0, 0, 0.535], ["Cl", "4b", 0, 0.5, 0.3687]], "relaxed_in": "r²SCAN+rVV10", "starting_structure": "a calculated one from the Alexandria database"}, "ground_state": {"method": "r²SCAN+rVV10", "program": "dft", "energy_above_hull_meV_per_atom": 71, "magnetic_order": "none"}, "notes_on_the_results": {"notes": ["Without the coupling, neither edge is a threefold level that lies clear of the other bands, so no split-off energy is given.", "Spins at the valence edge: the band's two branches lie 11 meV apart. The edge lies 0.186 Å⁻¹ from the zone-boundary point k = (0.5, 0, 0.5), where time reversal makes them meet, and 14 meV higher than the band there. That is more than the splitting, so the edge has been moved by something else, and no linear coefficient describes it.", "Spins at the conduction edge: the band's two branches lie 10 meV apart. The edge lies 0.195 Å⁻¹ from the zone-boundary point k = (0.5, 0, 0.5), where time reversal makes them meet, and 4.1 meV lower than the band there. Near that point they part by 2αk, with a linear coefficient α of 0.12 eV Å roughly along [1 0 0] and next to nothing across it. The edge was found in a direction in which α is under 0.05 eV Å. The spins keep mostly to one axis, along [0 1 0]. Their component along it makes up 97% of their squared length, with each direction of k weighted by its splitting squared. The points that are equivalent to it, or nearly, have other axes, and over them all the share is 48%. Rashba's pattern makes up 42% of the spins' squared length, with the same weights."]}, "run_times": {"this_property": ["r²SCAN single point, 2 runs (7 atoms): 9 s (36 k-points) and 9 s (200 k-points) on 4 vCPUs (Intel Xeon).", "r²SCAN single point with band energies, 3 runs (7 atoms, 36 k-points): from 11 s (bands at 33 k-points) to 22 s (bands at 51 k-points) on 4 vCPUs (Intel Xeon), summing to 48 s.", "r²SCAN+SOC single point with band energies (7 atoms, 36 k-points, with a search for the band edges over many further k-points): 18 s on 16 vCPUs (Intel Xeon).", "Together these used 9.2 vCPU-minutes."]}}